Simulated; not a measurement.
{"formula": "K3CmAs2S8", "space_group": "C2/c", "property": "relaxed structure and formation energy", "method": {"name": "r²SCAN+rVV10", "program": "dft", "known_error": "On compounds of Pa to Cm in our tests, with or without rVV10, it missed over 50 measured formation enthalpies by 0.07 to 0.08 eV per atom and 147 volumes by 2.2% on average."}, "notes": ["DFT took every step of the relaxation. No distortion of lower symmetry was looked for, except any that an order of spins or orbitals brings, so the crystal may be unstable against one.", "The values with spin–orbit coupling rest on a further run, with no atom moved and the spins started along c. All the others leave it out. With Pa to Cm we haven't tested the coupling's effect on the formation energy against measurement, and it can differ much between functionals and between programs.", "The hull is built from a list of measured and predicted phases of these elements, in the same method. Most of those were relaxed by a learned potential and then loosely by DFT, which in a few left the potential's cell as it was.", "In our tests the cohesive energies of Th to Cm missed by up to 1 eV per atom.", "The density takes Cm's mass number as 247.", "A label such as K1 counts that element's sites, in the structure's order.", "Our list of phases has no other structure of this formula, so none was compared.", "Nearly all the compounds of Cm from which the hull is built are copies of like elements' compounds, so a missing competing phase is likelier than usual.", "Curium has no stable isotope, so this crystal is radioactive.", "The gap in r²SCAN+rVV10 is typically 20 to 30% too narrow, by our tests.", "r²SCAN+rVV10 can choose the wrong magnetic order, or give one to a crystal that really has none."], "caution": "Some of these results are doubtful; see the notes after them.", "structure": {"cell": {"a": 10.369, "b": 18.595, "c": 8.745, "beta": 116.39}, "sites": [["K", "4a", 0, 0, 0], ["K", "4e", 0, 0.2361, 0.25], ["K", "4e", 0, 0.4955, 0.25], ["Cm", "4e", 0, 0.7435, 0.25], ["As", "8f", 0.2192, 0.3786, 0.1047], ["S", "8f", 0.0115, 0.3576, 0.5162], ["S", "8f", 0.1835, 0.1755, 0.6489], ["S", "8f", 0.2003, 0.1713, 0.062], ["S", "8f", 0.2455, 0.0083, 0.872]], "relaxed_in": "r²SCAN+rVV10", "before_relaxation": {"source": "a guess, made by putting other elements into another crystal's structure, with its cell estimated from like compounds, by learned potentials and a fit to DFT's volumes", "space_group": "C2/c", "cell": {"a": 10.508, "b": 19.093, "c": 8.998, "beta": 117.64}, "sites": [["K", "4a", 0, 0, 0], ["K", "4e", 0, 0.2393, 0.25], ["K", "4e", 0, 0.4953, 0.25], ["Cm", "4e", 0, 0.7428, 0.25], ["As", "8f", 0.2185, 0.3757, 0.1028], ["S", "8f", 0.0121, 0.3549, 0.5208], ["S", "8f", 0.1814, 0.178, 0.6556], ["S", "8f", 0.2018, 0.1728, 0.058], ["S", "8f", 0.247, 0.0135, 0.872]]}}, "values": {"formation_energy_eV_per_atom": -1.059, "energy_above_hull_meV_per_atom": 0, "cohesive_energy_eV_per_atom": 3.75, "band_gap_eV": 1.95, "gap_is_direct": false, "least_direct_gap_eV": 2.11, "density_g_per_cm3": 3.39, "volume_Å3_per_atom": 26.97, "magnetic_order": "ferromagnetic", "kind_of_order_is_decided_in_this_method": false, "net_moment_μB_per_formula_unit": 7.0, "formation_energy_with_spin_orbit_eV_per_atom": -1.053, "band_gap_with_spin_orbit_eV": 1.95, "dimensions_of_bonding": 3, "is_polar": false, "nearest_neighbours_Å": {"As–S": 2.13, "Cm–S": 2.82, "K–S": 3.12}, "neighbours": {"K1": "8 S (2 at 3.12, 2 at 3.21 and 4 at 3.71 Å)", "K2 and K3": "8 S at 3.19 to 3.44 Å", "Cm": "8 S at 2.82 to 3.10 Å", "As": "4 S (1 at 2.13 and 3 at 2.18 Å) [AsS₄ tetrahedron, angles 105 to 113°]", "S1 and S2": "1 As at 2.18 Å, 1 Cm at 2.82 to 2.86 Å and 3 K at 3.21 to 3.71 Å", "S3": "1 As at 2.18 Å, 2 Cm at 3.04 and 3.10 Å and 2 K at 3.39 and 3.71 Å", "S4": "1 As at 2.13 Å and 4 K at 3.12 to 3.26 Å"}, "shortest_distances_of_other_pairs_Å": {"K–As": 3.74}, "lowest_mixture_of_other_formulas": [{"formula": "KAsS3", "space_group": "P2_1", "share_of_atoms": 0.357, "formation_energy_eV_per_atom": -0.628, "structure_is_from": "Alexandria"}, {"formula": "K3AsS4", "space_group": "Pnma", "share_of_atoms": 0.286, "formation_energy_eV_per_atom": -1.056, "structure_is_from": "the Materials Project"}, {"formula": "CmS2", "space_group": "P2_1/c", "share_of_atoms": 0.214, "formation_energy_eV_per_atom": -1.948, "structure_is_by_analogy": true}, {"formula": "KAsS2", "space_group": "Cc", "share_of_atoms": 0.143, "formation_energy_eV_per_atom": -0.784, "structure_is_by_analogy": true}], "energy_above_that_mixture_meV_per_atom": -3}, "notes_on_the_results": {"notes": ["The lowest orders that were compared lie within 1 meV per magnetic atom of each other, so in this method the crystal would order only below about 10 K, if at all, unless other pairs of spins couple more strongly.", "Through its 8 S, Cm shares edges with 2 Cm and 4 As. Through its 4 S, As shares edges with 2 Cm. That count leaves out K.", "The formation energy is relative to bcc K, antiferromagnetic distorted double hcp Cm, grey As and orthorhombic S₈.", "The relaxed crystal is itself among the listed phases, one built by analogy with a form of K₃SmAs₂S₈.", "The magnetic order is undecided, since the lowest states are too close to rank with confidence.", "The band gap runs from the top of the valence bands at the zone-boundary point k = (0, 1, 0) in the majority spin to the bottom of the conduction bands at Γ in the other. The least direct gap within one spin lies at the zone-boundary point k = (0, 1, 0). Here k is in the reciprocal axes of the conventional cell."]}, "run_times": {"relaxation_and_ground_state": ["r²SCAN+rVV10 single point, 16 runs (spin-polarised): from 17 s (28 atoms, 12 k-points, light settings) to 2.9 min (28 atoms, 48 k-points) on 16 vCPUs, summing to 18 min.", "r²SCAN+rVV10 relaxation (28 atoms, 16 k-points, spin-polarised, 8 steps): 5.4 min on 16 vCPUs (Intel Xeon).", "r²SCAN+rVV10 single point with band energies, 3 runs (28 atoms, spin-polarised): from 33 s (12 k-points, bands at 13 k-points) to 3.2 min (48 k-points, bands at 44 k-points) on 16 vCPUs, summing to 6.6 min.", "r²SCAN+rVV10+SOC single point with band energies (28 atoms, 12 k-points, bands at 13 k-points): 3.0 min on 16 vCPUs (AMD EPYC).", "Together these used 8.9 vCPU-hours."]}}